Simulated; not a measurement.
{"material": "amorphous Si₂₅Se₆₀Te₁₅", "family": "infrared chalcogenide glasses", "design": {"base": "Se", "second": "Te", "second_percent": 15, "third": "Si", "third_percent": 25, "fourth": null, "fourth_percent": 0}, "nominal_atomic_percent": {"Se": 60.0, "Si": 25.0, "Te": 15.0}, "method": "One cell of this glass, which learned potentials quenched from the melt and DFT then relaxed. One cell's values scatter about the glass's. The melts were cooled under a load, which was chosen to bring six trial glasses near their measured densities. So fast a quench leaves more disorder than a real glass has, and the composition may really crystallise or unmix. VASP then calculated the cells in r²SCAN+rVV10 at one k-point, without spin. A learned potential proposes how the ions follow a strain or a field, and directions in which it slides are pinned. That can leave one cell's modulus a fifth too high. The moduli are Voigt's averages, an upper bound. Neighbours are counted within 0.4 Å of the sum of their covalent radii but not across four-membered rings, and their means are over the atoms. The mean bond length averages each kind of bond's median. The formation energy is from the elements' crystals and molecules, with no correction. The electrons' responses are plain r²SCAN's. The spectrum is of independent electrons on a finer mesh, with the empty bands raised by HSE06's shift. Tauc's line is fitted where α is 100,000 to 400,000 per cm. The index is at 1550 nm, from that spectrum alone. The index leaves out the defects' absorption, below the Tauc gap or under 0.25 eV in r²SCAN. A nearly gapless cell's index can be a fifth from the others'.", "check_against_measurements": {"summary": "Against measurements on chalcogenide films and glasses, this method's mean error, and its root-mean-square error in a change, were: density 3% low and 4% (32 cases, and 1 with no value); Young's modulus 14% low and 20% (32 cases); index 7% high and 11% (18 cases); dielectric constant κ 4% high and 24% (8 cases, and 2 with no value); Tauc gap 22% low and 29% (27 cases). Over amorphous materials of all sorts, they were 1% high and 2% for 50 bond lengths, and 1% high and 13% for 53 coordination numbers. Between like materials the Tauc gap did no better than predicting no change. There were too few cases to judge dielectric constant κ. No formation energy or thermal conductivity was compared.", "properties": {"density": {"bar": "met", "least_change_taken_as_resolved": "10%"}, "Young's modulus": {"bar": "missed, with an error in a change of 20%, against a bar of 13% and 44% for predicting no change", "least_change_taken_as_resolved": "22%"}, "refractive index": {"bar": "missed, with an error in a change of 11%, against a bar of 3.5% and 22% for predicting no change", "least_change_taken_as_resolved": "13%"}, "mean bond length": {"bar": "missed, with an error in a change of 2.7% among films, against a bar of 2% and 22% for predicting no change", "least_change_taken_as_resolved": "4%"}, "mean coordination number": {"bar": "missed, with an error in a change of 13% (15% among films), against a bar of 10% and 69% for predicting no change", "least_change_taken_as_resolved": "17%"}}, "failed": {"Tauc gap, between like materials": "an error in a change of 29%, against a bar of 9% and 24% for predicting no change"}}, "atoms_in_the_cell": {"Se": 60, "Si": 25, "Te": 15}, "density_g_per_cm3": 3.765, "youngs_modulus_gpa": 9.176, "mean_coordination": 2.5, "mean_bond_length_angstrom": 2.351, "formation_energy_ev_per_atom": -0.286, "bulk_modulus_gpa": 9.519, "shear_modulus_gpa": 3.426, "failures": [], "structure_from_the_learned_potential": {"cubic_cell_side_angstrom": 14.802, "positions_angstrom": {"Se": [[6.769, 1.624, 10.063], [1.105, 13.111, 7.325], [1.907, 11.623, 1.371], [13.688, 2.469, 12.927], [3.724, 14.655, 14.591], [13.038, 0.348, 7.079], [7.074, 4.087, 6.55], [6.171, 12.815, 3.468], [9.944, 12.271, 4.004], [3.136, 5.257, 2.316], [4.192, 0.5, 7.439], [0.554, 5.699, 5.119], [9.246, 3.299, 2.269], [12.125, 0.541, 3.13], [2.503, 12.313, 9.106], [6.423, 5.532, 0.967], [2.912, 11.076, 5.074], [6.741, 9.87, 11.249], [11.593, 11.942, 7.151], [3.782, 7.54, 5.19], [5.279, 10.232, 7.633], [2.829, 14.366, 3.405], [13.258, 4.286, 9.487], [13.529, 7.974, 10.29], [8.687, 9.448, 8.111], [0.025, 0.178, 10.304], [12.017, 5.804, 12.75], [10.619, 2.933, 7.115], [0.662, 2.511, 3.195], [8.328, 0.804, 4.803], [0.948, 5.501, 12.032], [4.947, 9.5, 2.119], [8.041, 6.642, 12.502], [10.875, 14.162, 7.11], [7.763, 9.571, 4.714], [5.94, 6.982, 9.369], [10.553, 2.751, 11.053], [14.416, 12.648, 4.146], [0.127, 14.797, 0.748], [9.678, 5.743, 8.97], [9.582, 6.18, 5.24], [14.379, 5.169, 0.756], [3.622, 0.508, 11.313], [7.678, 12.883, 6.869], [3.766, 3.557, 5.232], [2.135, 2.978, 14.547], [1.749, 8.516, 8.171], [8.936, 14.482, 1.152], [4.703, 5.044, 12.457], [6.067, 1.835, 1.977], [1.591, 12.604, 12.617], [1.474, 8.517, 2.704], [7.662, 3.057, 13.586], [9.997, 12.618, 12.756], [12.665, 12.083, 9.259], [3.76, 3.577, 9.101], [11.446, 8.248, 0.947], [0.885, 2.458, 6.887], [12.084, 12.413, 1.192], [4.375, 7.376, 12.798]], "Si": [[9.212, 4.735, 6.963], [1.791, 12.352, 3.535], [1.357, 4.014, 1.632], [6.716, 5.109, 13.537], [13.957, 6.924, 12.238], [3.367, 9.269, 3.751], [2.153, 6.654, 3.836], [7.342, 3.464, 1.018], [8.063, 13.352, 4.672], [6.25, 7.649, 11.534], [12.469, 3.859, 11.59], [8.191, 1.305, 2.594], [7.33, 10.625, 6.713], [6.645, 9.11, 9.065], [4.584, 1.482, 9.454], [1.958, 13.854, 10.718], [6.732, 10.667, 2.956], [1.487, 3.598, 5.014], [14.092, 13.734, 8.537], [2.161, 13.893, 1.275], [3.16, 2.518, 7.168], [0.319, 4.063, 13.689], [10.689, 13.728, 2.405], [13.576, 13.764, 2.298], [11.033, 3.91, 9.133]], "Te": [[5.222, 12.658, 14.311], [6.815, 13.901, 10.7], [8.23, 10.611, 0.926], [14.475, 8.632, 14.063], [9.456, 13.334, 10.328], [12.533, 7.146, 2.944], [0.679, 9.662, 10.198], [12.465, 8.051, 6.973], [3.712, 11.237, 12.295], [0.1, 9.283, 6.381], [11.959, 9.275, 4.59], [7.001, 6.428, 5.374], [13.421, 10.84, 12.818], [10.72, 10.204, 12.489], [8.915, 7.974, 1.365]]}}, "structure_relaxed_by_dft": {"cubic_cell_side_angstrom": 14.802, "positions_angstrom": {"Se": [[6.767, 1.693, 10.183], [1.176, 13.243, 7.28], [1.926, 11.652, 1.375], [13.863, 2.496, 12.792], [3.74, 14.662, 14.597], [13.02, 0.291, 7.08], [7.093, 4.003, 6.575], [6.12, 12.765, 3.447], [9.909, 12.229, 3.975], [3.121, 5.273, 2.355], [4.272, 0.591, 7.461], [0.493, 5.697, 5.152], [9.171, 3.326, 2.359], [12.087, 0.506, 3.202], [2.616, 12.43, 9.001], [6.364, 5.589, 1.036], [2.837, 11.031, 5.106], [6.753, 9.867, 11.133], [11.569, 11.87, 7.142], [3.753, 7.531, 5.188], [5.242, 10.119, 7.544], [2.84, 14.359, 3.455], [13.295, 4.381, 9.425], [13.519, 8.018, 10.296], [8.663, 9.343, 8.011], [14.798, 0.072, 10.346], [12.102, 5.782, 12.786], [10.673, 2.978, 7.063], [0.735, 2.497, 3.212], [8.223, 0.754, 4.846], [1.038, 5.6, 12.032], [4.859, 9.501, 2.09], [7.975, 6.73, 12.567], [10.869, 14.095, 7.167], [7.741, 9.483, 4.622], [5.943, 6.896, 9.37], [10.664, 2.746, 11.02], [14.406, 12.65, 4.147], [0.133, 0.033, 0.793], [9.65, 5.717, 8.984], [9.543, 6.163, 5.211], [14.402, 5.16, 0.727], [3.616, 0.546, 11.325], [7.643, 12.779, 6.83], [3.773, 3.667, 5.285], [2.191, 2.999, 14.555], [1.792, 8.342, 8.185], [8.879, 14.499, 1.2], [4.654, 5.093, 12.504], [6.009, 1.858, 2.001], [1.656, 12.539, 12.561], [1.405, 8.5, 2.71], [7.613, 3.126, 13.644], [9.966, 12.682, 12.826], [12.757, 11.951, 9.196], [3.736, 3.633, 9.155], [11.487, 8.298, 0.964], [0.914, 2.453, 6.898], [12.083, 12.437, 1.169], [4.293, 7.438, 12.736]], "Si": [[9.209, 4.739, 6.95], [1.785, 12.349, 3.551], [1.368, 4.02, 1.633], [6.661, 5.178, 13.591], [13.995, 6.974, 12.236], [3.308, 9.255, 3.746], [2.095, 6.658, 3.865], [7.284, 3.514, 1.081], [8.014, 13.293, 4.645], [6.196, 7.676, 11.51], [12.568, 3.889, 11.538], [8.125, 1.317, 2.65], [7.293, 10.524, 6.624], [6.625, 9.022, 8.984], [4.608, 1.552, 9.502], [1.996, 13.845, 10.699], [6.676, 10.617, 2.918], [1.492, 3.628, 5.037], [14.118, 13.677, 8.516], [2.18, 13.924, 1.305], [3.187, 2.582, 7.205], [0.407, 4.113, 13.65], [10.66, 13.712, 2.406], [13.563, 13.781, 2.314], [11.076, 3.938, 9.096]], "Te": [[5.202, 12.631, 14.398], [6.811, 13.9, 10.589], [8.137, 10.545, 0.856], [14.465, 8.731, 14.053], [9.448, 13.325, 10.352], [12.561, 7.18, 2.961], [0.795, 9.53, 10.198], [12.459, 8.032, 6.994], [3.848, 11.292, 12.231], [0.152, 9.207, 6.417], [12.021, 9.307, 4.641], [6.946, 6.318, 5.365], [13.435, 10.9, 12.758], [10.703, 10.278, 12.628], [8.949, 7.96, 1.308]]}}, "run_times": ["melt and quench on a learned NEP in LAMMPS, and an anneal on PET-MAD-S 1.6, 6 runs (100 atoms): 828 to 1,254 s each on 4 vCPUs (AMD EPYC).", "r²SCAN+rVV10 relaxation in VASP, 6 runs (100 atoms): 381 to 926 s each on 16 vCPUs (AMD EPYC, Intel Xeon).", "r²SCAN response to a field in VASP, 4 runs (100 atoms): 1,078 to 2,632 s each on 16 vCPUs (AMD EPYC, Intel Xeon).", "r²SCAN+rVV10 force constants in VASP, 4 runs (100 atoms): 447 to 548 s each on 16 vCPUs (AMD EPYC, Intel Xeon).", "r²SCAN+rVV10 elastic constants in VASP, 6 runs (100 atoms): 773 to 1,281 s each on 16 vCPUs (AMD EPYC, Intel Xeon).", "HSE06 levels in VASP, 4 runs (100 atoms): 130 to 207 s each on 16 vCPUs (AMD EPYC).", "r²SCAN optical spectrum in VASP, 4 runs (100 atoms): 491 to 1,062 s each on 16 vCPUs (AMD EPYC)."]}